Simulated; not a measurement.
{"formula": "Pd3Pt3In2", "space_group": "Pmmm", "property": "relaxed structure and formation energy", "method": {"name": "r²SCAN", "program": "our DFT code", "known_error": "On alloys and other crystals with few anions or none in our tests, it missed measured formation enthalpies by 0.05 eV per atom and volumes by 1.5% on average. Its competing phases and elements may have used any of our builds. Put on one zero, their energies agreed within 0.13 meV per atom in nine of ten, but about one magnetic run in fifty ended in another state."}, "notes": ["A learned potential took the relaxation's first steps, and DFT finished it. No distortion of lower symmetry was looked for, except any that an order of spins or orbitals brings, so the crystal may be unstable against one.", "The values with spin–orbit coupling rest on a further run, with no atom moved. All the others leave it out. In our tests on six compounds, our DFT code and VASP differed by 0.01 eV per atom on average in the coupling's effect on the formation energy.", "The hull is built from a list of measured and predicted phases of these elements, in the same method. Most of those were relaxed by a learned potential and then loosely by DFT, which in a few left the potential's cell as it was.", "In our tests the cohesive energies of 22 transition metals missed by 0.4 eV per atom on average, and a compound carries its elements' errors in proportion.", "The states at the Fermi level are averaged over about 0.1 eV.", "A label such as Pd1 counts that element's sites, in the structure's order.", "The formation energy is relative to fcc Pd (ferromagnetic in r²SCAN, unlike the real metal; the moments lower that metal by about 10 meV per Pd atom), fcc Pt and tetragonal In."], "values": {"formation_energy_eV_per_atom": -0.458, "energy_above_hull_meV_per_atom": 10, "cohesive_energy_eV_per_atom": 4.73, "band_gap_eV": 0.0, "states_at_fermi_level_per_eV_per_atom": 0.76, "unenhanced_sommerfeld_coefficient_mJ_per_K2_per_mol_of_atoms": 1.78, "density_g_per_cm3": 14.64, "volume_Å3_per_atom": 16.08, "magnetic_order": "none", "formation_energy_with_spin_orbit_eV_per_atom": -0.443, "band_gap_with_spin_orbit_eV": 0.0, "states_at_fermi_level_with_spin_orbit_per_eV_per_atom": 0.72, "dimensions_of_bonding": 3, "is_polar": false, "nearest_neighbours_Å": {"Pd–In": 2.81, "Pt–Pt": 2.81, "Pd–Pt": 2.82}, "neighbours": {"Pd1": "4 In at 2.81 Å, 4 Pt at 2.84 Å and 4 Pd at 2.85 Å [cuboctahedron]", "Pd2": "4 In at 2.83 Å and 8 Pt (4 at 2.83 and 4 at 2.85 Å) [cuboctahedron]", "Pd3": "4 Pt at 2.82 Å, 4 In at 2.82 Å and 4 Pd at 2.85 Å [cuboctahedron]", "Pt1": "4 Pt at 2.81 Å, 4 Pd at 2.85 Å and 4 In at 2.85 Å [cuboctahedron]", "Pt2": "2 Pt at 2.81 Å, 6 Pd (2 at 2.82, 2 at 2.83 and 2 at 2.84 Å) and 4 In at 2.85 Å [cuboctahedron]", "In": "6 Pd (2 at 2.81, 2 at 2.82 and 2 at 2.83 Å) and 6 Pt at 2.85 Å [cuboctahedron]"}, "shortest_distances_of_other_pairs_Å": {"In–In": 3.93}, "lowest_mixture_of_other_formulas": [{"formula": "Pd3In", "space_group": "I4/mmm", "share_of_atoms": 0.5, "formation_energy_eV_per_atom": -0.503, "structure_is_from": "the Materials Project"}, {"formula": "Pt3In", "space_group": "Pm-3m", "share_of_atoms": 0.5, "formation_energy_eV_per_atom": -0.433, "structure_is_from": "the Materials Project"}], "energy_above_that_mixture_meV_per_atom": 10}, "structure": {"cell": {"a": 4.001, "b": 4.049, "c": 7.937}, "sites": [["Pd", "1a", 0, 0, 0], ["Pd", "1c", 0, 0, 0.5], ["Pd", "1f", 0.5, 0.5, 0], ["Pt", "1h", 0.5, 0.5, 0.5], ["Pt", "2r", 0, 0.5, 0.2507], ["In", "2s", 0.5, 0, 0.2478]], "relaxed_in": "r²SCAN", "before_relaxation": {"source": "a calculated one from the Alexandria database", "space_group": "Pmmm", "cell": {"a": 4.04, "b": 4.077, "c": 8.017}, "sites": [["Pd", "1a", 0, 0, 0], ["Pd", "1c", 0, 0, 0.5], ["Pd", "1f", 0.5, 0.5, 0], ["Pt", "1h", 0.5, 0.5, 0.5], ["Pt", "2r", 0, 0.5, 0.2511], ["In", "2s", 0.5, 0, 0.248]]}}, "notes_on_the_results": {"notes": ["No lower state came from starting with parallel or opposed spins."]}, "run_times": {"relaxation_and_ground_state": ["The learned potential PET-MAD, first guess at the structure, which DFT may not use (8 atoms): 11 s on 4 vCPUs (Intel Xeon).", "Our DFT code, r²SCAN single point, 20 runs (8 atoms): from 9 s (288 k-points, light settings) to 24 s (252 k-points, spin-polarised, light settings) on 4 vCPUs (AMD EPYC), summing to 5.1 min.", "Our DFT code, r²SCAN single point, 4 runs (16 atoms, spin-polarised, light settings): from 13 s (144 k-points) to 17 s (140 k-points) on 16 vCPUs (AMD EPYC), summing to 61 s.", "Our DFT code, r²SCAN relaxation, 2 runs (8 atoms): 11 s (294 k-points, 6 steps) and 41 s (700 k-points, 4 steps) on 16 vCPUs (AMD EPYC).", "Our DFT code, r²SCAN single point with band energies (8 atoms, 392 k-points, bands at 292 k-points): 13 s on 16 vCPUs (AMD EPYC).", "Our DFT code, r²SCAN single point with density of states (8 atoms, 144 k-points, 1,152-point k-mesh for the density of states): 23 s on 4 vCPUs (AMD EPYC).", "Our DFT code, r²SCAN+SOC single point with density of states (8 atoms, 144 k-points, 1,152-point k-mesh for the density of states): 26 s on 16 vCPUs (AMD EPYC).", "Together these used 63 vCPU-minutes."]}}